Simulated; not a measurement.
{"formula": "Fe2P", "space_group": "P-62m", "property": "relaxed structure and ground state", "method": {"name": "BLYP", "program": "dft", "in_general": "The crystal is relaxed with density functional theory in a plane-wave PAW code, using BLYP, a GGA functional, with spin. DFT starts from a learned potential's guess (PET-MAD or PET-OMat) where that lies near the starting structure, and from the starting structure too where the guess goes far. A few collinear magnetic orders are tried wherever a moment survives, and the relaxation keeps the starting symmetry unless such an order lowers it. All this is at 0 K, for perfectly ordered crystals, without zero-point energy, spin–orbit coupling, a Hubbard U or long-range dispersion forces."}, "values": {"volume_Å3_per_atom": 11.69, "density_g_per_cm3": 6.76, "formation_energy_eV_per_atom": -0.275, "band_gap_eV": 0.0, "magnetic_order": "ferromagnetic", "net_spin_moment_μB_per_formula_unit": 2.98, "largest_atomic_spin_moment_μB": 2.22}, "structure": {"cell": {"a": 5.891, "c": 3.5}, "sites": [["Fe", "3f", 0.4084, 0, 0], ["Fe", "3g", 0.7409, 0, 0.5], ["P", "1a", 0, 0, 0], ["P", "2d", "1/3", "2/3", 0.5]], "relaxed_in": "BLYP", "starting_structure": "a measured one from the Crystallography Open Database", "before_relaxation": {"space_group": "P-62m", "cell": {"a": 5.868, "c": 3.458}, "sites": [["Fe", "3f", 0.404, 0, 0], ["Fe", "3g", 0.745, 0, 0.5], ["P", "1a", 0, 0, 0], ["P", "2d", "1/3", "2/3", 0.5]]}}, "measured": ["Measured at 295 K: a = 5.868 Å and c = 3.458 Å (Fujii et al., Journal of the Physical Society of Japan, 1979; COD 9012615). The relaxed volume is 2.0% larger. In the measured cell, the relaxed fractional coordinates put every atom within 0.03 Å of its measured place."], "notes_on_the_results": {"notes": ["Relaxed Fe₂P: space group P-62m, 9 atoms in the primitive cell, 11.69 Å³ per atom, 6.76 g/cm³", "Neighbours: Fe1 has 5 P (1 at 2.41 and 4 at 2.50 Å) and 6 Fe (2 at 2.63 and 4 at 2.74 Å). Fe2 has 4 P (2 at 2.21 and 2 at 2.32 Å) and 8 Fe (2 at 2.63, 2 at 2.64 and 4 at 2.74 Å) [FeP₄ tetrahedron, angles 98 to 115°]. P1 has 9 Fe (6 at 2.32 and 3 at 2.41 Å) [PFe₉ tricapped trigonal prism]. P2 has 9 Fe (3 at 2.21 and 6 at 2.50 Å) [PFe₉ tricapped trigonal prism].", "Formation energy: −0.275 eV per atom, from ferromagnetic bcc Fe (space group Im-3m) and black P (space group Cmce; measured enthalpies usually start from red P or else from white P, which lies higher).", "Magnetism: ferromagnetic, with a net moment of 2.98 μB per formula unit (μ₀M = 0.991 T). The moments within atomic spheres, whose radii are about 0.4 of each atom's shortest bond and so grow with it, are Fe1 2.22, Fe2 0.81, P1 −0.05, P2 −0.05 μB.", "This is the lowest state found from 16 collinear starts. On the structure relaxed from parallel spins, rougher runs with fewer k-points give the states these energies in meV per Fe, by the share of pairs that are opposed: parallel, 0; none of Fe1–Fe2 at 2.63 Å, none of Fe2–Fe2 at 2.64 Å, 2/3 of Fe1–Fe2 at 2.74 Å and none of Fe1–Fe1 at 3.50 Å, +32; all of Fe1–Fe1 at 3.50 Å (2.2 μB on only half of the Fe), +33. With each relaxed and with the full k-points, the best other state (half of Fe1–Fe2 at 2.63 Å, none of Fe2–Fe2 at 2.64 Å, half of Fe1–Fe2 at 2.74 Å and all of Fe1–Fe1 at 3.50 Å) lies 16.8 meV per Fe higher. The list leaves out further states, from +52 up.", "Band gap (BLYP): none, so it is a metal. The density of states at the Fermi level, averaged over about 0.1 eV, is 0.93 per eV per atom. Its spin polarisation is 71%, in favour of the minority spin."]}, "run_times": {"this_calculation": ["BLYP single point, 11 runs: from 6 s (9 atoms, 112 k-points, spin-polarised) to 42 s (9 atoms, 1,134 k-points, spin-polarised) on 4 vCPUs, summing to 4.4 min.", "BLYP single point, 3 runs (18 atoms, spin-polarised): from 20 s (567 k-points) to 69 s (440 k-points) on 16 vCPUs, summing to 1.9 min.", "BLYP relaxation (9 atoms, 539 k-points, spin-polarised, 7 steps): 28 s on 4 vCPUs (AMD EPYC).", "BLYP relaxation, 3 runs (spin-polarised): from 66 s (18 atoms, 180 k-points, 6 steps) to 4.1 min (18 atoms, 294 k-points, 14 steps) on 16 vCPUs, summing to 6.5 min.", "BLYP single point, 6 runs (spin-polarised, light settings): from 28 s to 4.0 min (both of those: 9 atoms, 360 k-points) on 4 vCPUs, summing to 11 min.", "BLYP single point with band energies (9 atoms, 1,134 k-points, bands at 184 k-points, spin-polarised): 20 s on 16 vCPUs (AMD EPYC).", "Together these used 3.4 vCPU-hours."]}}